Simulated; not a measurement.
{"formula": "Ni2Te3", "space_group": "R-3c", "property": "electric field gradients and quadrupole couplings", "method": {"name": "r²SCAN", "program": "our DFT code", "known_error": "In our tests on 74 crystals, 83 quadrupole couplings of various elements lay typically 10% from the measured ones, and within 25% four times in five, though small ones can be far off."}, "notes": ["The gradients are for atoms at rest. Vzz is the tensor's principal value of largest size. A coupling is the size of eQVzz/h, for the isotope's tabulated quadrupole moment Q (Stone, IAEA, INDC(NDS)-0833, 2021).", "Spin–orbit coupling is left out, which can move the gradients at and beside Te. In our tests it moved some heavy elements' by next to nothing, and Bi's in Bi₂Se₃ by over half.", "The gradient at Ni is less sure than the known error says. In our repeats of gradients over 0.3 × 10²¹ V/m² that passed our other checks, our DFT code's and VASP's sizes differed by over a quarter at 17 of 48 sites of Ni and 12 of 44 of Ir, against 4% of all others."], "caution": "Some of these results are doubtful; see the notes after them.", "values": {"sites": {"Ni": {"Vzz_1e21_V_per_m2": -0.13, "asymmetry": 0.0, "Vzz_axis": "along c", "isotope": "61Ni", "quadrupole_coupling_size_MHz": 0.513, "highest_NQR_line_MHz": 0.256}, "Te": {"Vzz_1e21_V_per_m2": -22.4, "asymmetry": 0.08}}}, "structure": {"cell": {"a": 6.599, "c": 17.171}, "sites": [["Ni", "12c", 0, 0, 0.1522], ["Te", "18e", 0.3073, 0, 0.25]], "relaxed_in": "r²SCAN", "starting_structure": "a calculated one from the Open Quantum Materials Database"}, "ground_state": {"method": "r²SCAN", "program": "our DFT code", "energy_above_hull_meV_per_atom": 56, "magnetic_order": "none"}, "notes_on_the_results": {"notes": ["At Ni, a coarser mesh of k-points changes the gradient by 8%.", "By Löwdin's projections, Ni's d orbitals hold 8.87 electrons, and dxy + dx²−y² − (dxz + dyz)/2 − dz² is −0.03, with z along the axis of Vzz. These counts move charge from anions to cations, so they compare only between sites with like neighbours, and to about 0.03 electron. A positive imbalance makes Vzz more positive, but uneven p orbitals, which aren't counted, often outweigh it.", "At Te, a coarser mesh of k-points may change the gradient by up to a quarter, or by 0.04 × 10²¹ V/m² where it is small.", "The remaining notes are on the crystal's structure and ground state.", "Another structure of this formula, one built by analogy with a form of Pt₂Te₃, in space group R-3m, lies 22 meV per atom below the crystal."]}, "run_times": {"this_property": ["Our DFT code, r²SCAN single point with electric field gradients, 2 runs (10 atoms): 21 s (1,024 k-points) and 39 s (2,000 k-points) on 16 vCPUs (Intel Xeon).", "Our DFT code, r²SCAN single point (10 atoms, 432 k-points): 54 s on 4 vCPUs (Intel Xeon).", "Together these used 20 vCPU-minutes."]}}